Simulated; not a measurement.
{"formula": "CeNbGe3", "space_group": "P6_3/mmc", "property": "plasma frequency and Fermi velocity", "method": {"name": "r²SCAN", "program": "The DFT code and BoltzTraP2 26.3.1", "known_error": "In our tests on 28 metals, its plasma frequencies missed the measured ones by 13% in the median and were mostly too high, most of all in the magnets Fe and FeSn, at 1.7 and 2.6 times the measured."}, "notes": ["BoltzTraP2 interpolated the bands from 415 irreducible k-points. The sums over the Fermi surface are at 300 K, without spin–orbit coupling. The plasma frequency is Drude's, unscreened. All electrons are taken to have one mean free path λ, which isn't calculated. Correlations that make electrons heavier are left out.", "These are the figures of the magnetic order that is given, and can change much with that order.", "Where Ce's 4f states lie at the Fermi level, their correlation can make the real velocity and plasma frequency far lower.", "The remaining notes are on the crystal's structure and ground state.", "r²SCAN leaves the 4f electron of trivalent Ce at the Fermi level, which can make an insulator a metal. A partly filled 4f shell has several states in r²SCAN, and a calculation can end in one that is up to 0.1 eV per atom above the lowest.", "r²SCAN can give a metal moments that are too large, or that the real one lacks, and can choose the wrong order."], "caution": "The crystal's structure or ground state is in some doubt; see the notes after the results.", "values": {"plasma_frequency_eV": 2.15, "rms_fermi_velocity_1e5_m_per_s": 2.83, "resistivity_times_mean_free_path_1e-16_ohm_m2": 35.4, "lowest_plasma_frequency_eV": 1.99, "highest_plasma_frequency_eV": 2.44, "resistivity_times_mean_free_path_along_best_axis_1e-16_ohm_m2": 30.2, "resistivity_times_mean_free_path_along_worst_axis_1e-16_ohm_m2": 38.7}, "structure": {"cell": {"a": 6.334, "c": 5.86}, "sites": [["Ce", "2c", "1/3", "2/3", 0.25], ["Nb", "2a", 0, 0, 0], ["Ge", "6h", 0.7992, 0.5984, 0.25]], "relaxed_in": "r²SCAN", "starting_structure": "a calculated one from the Alexandria database"}, "ground_state": {"method": "r²SCAN", "program": "dft", "energy_above_hull_meV_per_atom": 0, "magnetic_order": "antiferromagnetic", "kind_of_order_is_decided_in_this_method": false}, "notes_on_the_results": {"notes": ["The plasma frequency is 1.99 eV in the ab plane and 2.44 along c, with a root mean square of 2.15. On their own k-mesh, these sums have 0.45 states per eV and atom at the Fermi level.", "The resistivity times λ is 38.7 × 10⁻¹⁶ Ω m² in the ab plane and 30.2 along c, with a harmonic mean of 35.4.", "The remaining notes are on the crystal's structure and ground state.", "The magnetic order is undecided, since the lowest states are too close to rank with confidence."]}, "run_times": {"this_property": ["r²SCAN single point with band energies, 7 runs (20 atoms, 320 k-points, spin-polarised): from 50 s (bands at 31 k-points) to 5.2 min (bands at 320 k-points) on 16 vCPUs (Intel Xeon), summing to 21 min.", "BoltzTraP2, band interpolation and Boltzmann transport, 4 runs (20 atoms, 22 bands): from 5 s (31 irreducible k-points) to 6 s (415 irreducible k-points) on 4 vCPUs (AMD EPYC), summing to 23 s.", "Together these used 5.6 vCPU-hours."]}}